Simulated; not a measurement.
{"formula": "K2TlCeS4", "space_group": "P2/m", "property": "Bader charges", "method": {"name": "r²SCAN+rVV10, with Bader's analysis of the density", "program": "our DFT code", "known_error": "In our tests on over 100 crystals, our DFT code's and VASP's mean charges of an element differed by 0.01 e in the median, and by about 0.3 e at most, in perchlorates, where our DFT code's match a calculation with all the electrons."}, "notes": ["Sites are numbered by element in the order of the structure's list, and are given only where an element's atoms differ by 0.05 e or more.", "A Bader charge is not an oxidation state: in a salt it's usually smaller, and in an alloy it also counts how the atoms share the space.", "Our own script averages the atoms' charges, and gives any maximum of the density on a bond between two like atoms of a non-metal or metalloid to those atoms.", "Electrons between the atoms, as in an electride, count as an atom's unless the density has a maximum there.", "The values leave out spin–orbit coupling.", "The remaining notes are on the crystal's structure and ground state.", "r²SCAN leaves the 4f electron of trivalent Ce at the Fermi level, which can make an insulator a metal. A partly filled 4f shell has several states in r²SCAN, and a calculation can end in one that is up to 0.1 eV per atom above the lowest.", "r²SCAN+rVV10 can give a metal moments that are too large, or that the real one lacks, and can choose the wrong order."], "caution": "The crystal's structure or ground state is in some doubt; see the notes after the results.", "structure": {"cell": {"a": 7.103, "b": 4.093, "c": 7.727, "beta": 108.73}, "sites": [["K", "1a", 0, 0, 0], ["K", "1e", 0.5, 0.5, 0], ["Tl", "1f", 0, 0.5, 0.5], ["Ce", "1g", 0.5, 0, 0.5], ["S", "2m", 0.2316, 0, 0.7057], ["S", "2n", 0.269, 0.5, 0.2864]], "relaxed_in": "r²SCAN+rVV10", "starting_structure": "a calculated one from the Alexandria database"}, "values": {"mean_charges_e": {"K": 0.8, "Tl": 0.95, "Ce": 1.94, "S": -1.12}, "charges_of_unlike_sites_e": {"S1": -1.04, "S2": -1.21}, "mean_basin_volumes_Å3": {"K": 21.0, "Tl": 21.6, "Ce": 19.6, "S": 32.4}}, "ground_state": {"method": "r²SCAN+rVV10", "program": "our DFT code", "energy_above_hull_meV_per_atom": 56, "magnetic_order": "ferromagnetic", "kind_of_order_is_decided_in_this_method": false}, "notes_on_the_results": {"notes": ["The remaining notes are on the crystal's structure and ground state.", "The magnetic order is undecided, since the lowest states are too close to rank with confidence."]}, "run_times": {"this_property": ["Our DFT code, r²SCAN+rVV10 single point with Bader charges (8 atoms, 448 k-points, spin-polarised): 93 s on 16 vCPUs (Intel Xeon)."]}}